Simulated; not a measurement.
{"formula": "Nb5Mn4P4", "space_group": "I4/m", "property": "relaxed structure and formation energy", "method": {"name": "r²SCAN", "program": "dft", "known_error": "On magnetic metals in our tests, it missed measured formation enthalpies by 0.08 eV per atom and volumes by 2% on average. Its competing phases and elements may have used one too. Put on one zero, their energies agreed within 0.13 meV per atom in nine of ten, but about one magnetic run in fifty ended in another state."}, "notes": ["A learned potential took the relaxation's first steps, and DFT finished it. No distortion of lower symmetry was looked for, except any that an order of spins or orbitals brings, so the crystal may be unstable against one.", "The hull is built from a list of measured and predicted phases of these elements, in the same method. Most of those were relaxed by a learned potential and then loosely by DFT, which in a few left the potential's cell as it was.", "In our tests the cohesive energies of 22 transition metals missed by 0.4 eV per atom on average, and a compound carries its elements' errors in proportion.", "The states at the Fermi level are averaged over about 0.1 eV.", "A label such as Nb1 counts that element's sites, in the structure's order.", "The formation energy is relative to bcc Nb, antiferromagnetic δ-Mn (lower in r²SCAN than its usual form) and black P (measured enthalpies usually start from red P or else from white P, which lies higher).", "Our list of phases has no other structure of this formula, so none was compared.", "r²SCAN can give a metal moments that are too large, or that the real one lacks, and can choose the wrong order."], "caution": "Some of these results are doubtful; see the notes after them.", "values": {"formation_energy_eV_per_atom": -0.802, "energy_above_hull_meV_per_atom": 8, "cohesive_energy_eV_per_atom": 5.31, "band_gap_eV": 0.0, "states_at_fermi_level_per_eV_per_atom": 0.53, "unenhanced_sommerfeld_coefficient_mJ_per_K2_per_mol_of_atoms": 1.24, "density_g_per_cm3": 7.49, "volume_Å3_per_atom": 13.79, "magnetic_order": "antiferromagnetic", "kind_of_order_is_decided_in_this_method": true, "net_moment_μB_per_formula_unit": 0.0, "dimensions_of_bonding": 3, "is_polar": false, "nearest_neighbours_Å": {"Mn–P": 2.3, "Nb–P": 2.58}, "neighbours": {"Nb1": "4 P at 2.61 Å and 10 Nb (8 at 2.97 and 2 at 3.52 Å)", "Nb2": "5 P (2 at 2.58, 2 at 2.63 and 1 at 2.73 Å), 4 Mn (2 at 2.85, 1 at 2.90 and 1 at 2.98 Å) and 8 Nb at 2.97 to 3.52 Å", "Mn": "3 P (2 at 2.30 and 1 at 2.34 Å), 5 Mn (4 at 2.55 and 1 at 2.61 Å) and 4 Nb (2 at 2.85, 1 at 2.90 and 1 at 2.98 Å)", "P": "3 Mn (2 at 2.30 and 1 at 2.34 Å) and 6 Nb at 2.58 to 2.73 Å"}, "lowest_mixture_of_other_formulas": [{"formula": "NbMnP", "space_group": "Pnma", "share_of_atoms": 0.692, "formation_energy_eV_per_atom": -0.86, "structure_is_from": "the Materials Project"}, {"formula": "Nb2P", "space_group": "Pmma", "share_of_atoms": 0.231, "formation_energy_eV_per_atom": -0.931, "structure_is_from": "the Materials Project"}, {"formula": "Mn", "share_of_atoms": 0.077}], "energy_above_that_mixture_meV_per_atom": 8}, "structure": {"cell": {"a": 10.09, "c": 3.522}, "sites": [["Nb", "2a", 0, 0, 0], ["Nb", "8h", 0.301, 0.3722, 0], ["Mn", "8h", 0.102, 0.5799, 0], ["P", "8h", 0.0588, 0.2523, 0]], "relaxed_in": "r²SCAN", "before_relaxation": {"source": "a guess, made by putting other elements into another crystal's structure, and relaxing or resizing it with learned potentials", "space_group": "I4/m", "cell": {"a": 9.985, "c": 3.548}, "sites": [["Nb", "2a", 0, 0, 0], ["Nb", "8h", 0.3003, 0.3706, 0], ["Mn", "8h", 0.0995, 0.576, 0], ["P", "8h", 0.0579, 0.2559, 0]]}}, "notes_on_the_results": {"notes": ["Through its 4 P, Nb1 shares edges with 8 Nb, and corners with 4 Nb (Nb–P–Nb 129°) and 12 Mn. Through its 5 P, Nb2 shares edges with 8 Nb and 4 Mn, and corners with 9 Nb (Nb–P–Nb 129 to 138°) and 7 Mn. Through its 3 P, Mn shares edges with 4 Nb, and corners with 10 Nb and 6 Mn (Mn–P–Mn 67 to 100°).", "The relaxed crystal is itself among the listed phases, one built by analogy with a form of Nb₅Ni₄P₄.", "In its magnetic order, a distortion strains the crystal by up to 0.5% and shifts atoms by up to 0.03 Å, which is averaged out in the structure that is given."]}, "run_times": {"relaxation_and_ground_state": ["The learned potential PET-OMat, first guess at the structure, which DFT may not use (13 atoms): 10 s on 4 vCPUs (AMD EPYC).", "r²SCAN single point, 2 runs (13 atoms): 15 s (324 k-points, light settings) and 19 s (81 k-points, spin-polarised) on 4 vCPUs (AMD EPYC).", "r²SCAN single point, 30 runs (spin-polarised): from 9 s (13 atoms, 320 k-points, light settings) to 1.8 min (26 atoms, 160 k-points, light settings) on 16 vCPUs (AMD EPYC), summing to 16 min.", "r²SCAN relaxation, 5 runs (spin-polarised): from 20 s (13 atoms, 180 k-points, 7 steps) to 1.8 min (26 atoms, 108 k-points, 8 steps) on 16 vCPUs (AMD EPYC), summing to 4.3 min.", "r²SCAN single point, 2 runs (spin-polarised, light settings): 2.5 min (13 atoms, 324 k-points) and 4.5 min (26 atoms, 160 k-points) on 16 vCPUs (AMD EPYC).", "r²SCAN relaxation (13 atoms, 324 k-points, spin-polarised, 14 steps): 18 min on 16 vCPUs (AMD EPYC).", "r²SCAN single point with band energies (26 atoms, 300 k-points, bands at 180 k-points, spin-polarised): 84 s on 16 vCPUs (AMD EPYC).", "Together these used 13 vCPU-hours."]}}